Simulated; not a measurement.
{"formula": "PdAuF6", "space_group": "P-1", "property": "Mössbauer parameters", "of": {"nucleus": "197Au"}, "method": {"name": "r²SCAN", "program": "dft", "known_error": "Those of linear gold(I) were 11 to 38% too small, and those of square-planar gold(III) up to 1.9 mm/s off, most of all where the measured one is near zero. These runs use the DFT code's usual PAW data, as the ground state did."}, "notes": ["The hyperfine field rests on the calculated magnetic order, leaves out its orbital and dipolar parts, which can be as large, and isn't given as a value. It has hardly been tested at this nucleus, and may be several times off.", "Spin–orbit coupling is left out, which can move the gradients at and beside Au. In our tests it moved some heavy elements' by next to nothing, and Bi's in Bi₂Se₃ by over half.", "The gradients are those of the magnetic state, whose order, uneven filling of the orbitals or slight distortion can give a site a gradient or an asymmetry that the structure's symmetry forbids.", "The line was fitted to shifts from −1.47 to +2.45 mm/s, so one outside that range may be further off.", "The remaining notes are on the crystal's structure and ground state.", "With spin–orbit coupling a gap in r²SCAN is usually too narrow, so it needn't be nearer the real one than the gap without.", "r²SCAN can choose the wrong magnetic order, or give one to a crystal that really has none."], "caution": "The crystal's structure or ground state is in some doubt; see the notes after the results.", "values": {"sites": {"Au": {"isomer_shift_mm_per_s": null, "quadrupole_splitting_mm_per_s": -3.22, "Vzz_1e21_V_per_m2": -30.2, "asymmetry": 0.18, "Vzz_axis": "at 87° to its shortest bond (to F)", "contact_hyperfine_field_T": null}}}, "structure": {"cell": {"a": 4.916, "b": 5.009, "c": 5.384, "alpha": 92.28, "beta": 109.15, "gamma": 116.63}, "sites": [["Pd", "1a", 0, 0, 0], ["Au", "1g", 0, 0.5, 0.5], ["F", "2i", 0.1441, 0.7547, 0.2236], ["F", "2i", 0.1897, 0.9282, 0.757], ["F", "2i", 0.4044, 0.3558, 0.2225]], "relaxed_in": "r²SCAN", "starting_structure": "a calculated one from the Open Quantum Materials Database"}, "ground_state": {"method": "r²SCAN", "program": "dft", "energy_above_hull_meV_per_atom": 53, "magnetic_order": "antiferromagnetic", "kind_of_order_is_decided_in_this_method": false}, "notes_on_the_results": {"notes": ["The parameters are for atoms at rest. Velocities are for the γ ray of 77.3 keV. The splitting has the sign of eQVzz, for the ground level's tabulated quadrupole moment Q of +547 mb (Stone, IAEA, INDC(NDS)-0833, 2021).", "At Au the isomer shift comes out as −6.03 mm/s.", "At Au the calculation gives a contact hyperfine field of size 131.8 T.", "By Löwdin's projections in the DFT code, Au's d orbitals hold 9.13 electrons, and dxy + dx²−y² − (dxz + dyz)/2 − dz² is −0.60, with z along the axis of Vzz. These counts move charge from anions to cations, so they compare only between sites with like neighbours, and to about 0.03 electron. A positive imbalance makes Vzz more positive, but uneven p orbitals, which aren't counted, often outweigh it.", "The isomer shift is against a source in Pt, from the density at the nucleus by a straight line that is fitted to the measured shifts of 12 sites. It misses those by nearly a fifth of their range, so the shift isn't given as a value.", "The remaining notes are on the crystal's structure and ground state.", "The crystal's relaxation began in space group R-3 with 8 atoms in the primitive cell, and didn't keep that symmetry.", "Against the structure on which the magnetic orders were first compared, the lowest one's relaxation strains the crystal by up to 9.4% and shifts atoms by up to 0.27 Å.", "Without a U, the gap in r²SCAN of a compound with moments on an open d shell can be several times too narrow."]}, "run_times": {"this_property": ["r²SCAN single point with electric field gradients (16 atoms, 400 k-points, spin-polarised): 46 s on 16 vCPUs (Intel Xeon).", "r²SCAN single point (16 atoms, 400 k-points, spin-polarised): 65 s on 16 vCPUs (AMD EPYC).", "Together these used 30 vCPU-minutes."]}}